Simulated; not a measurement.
{"formula": "Te", "space_group": "P3_121", "property": "a dopant's or impurity's charge states, levels and formation energy", "of": {"defect": "S on Te's site"}, "series": ["Guests on Te's site in Te (P3_121)", "S on Te's site in different crystals"], "results": {"r²SCAN+rVV10": {"method": {"name": "r²SCAN+rVV10 supercell at one k-point, searched from several starting structures in PBEsol, corrected for its size, and set against HSE06's band edges, with the energies of the states that are stable or nearly so from a larger supercell of 117 atoms at four k-points", "program": "VASP 6.6.1 for the supercells and the alignment of the band edges, and our DFT code for the host's permittivities, gap in HSE06 and competing phases, with our own scripts for the search, the relaxations and the size correction", "known_error": "As it's run here, against 16 measured levels of s and p elements on a site (12 in Si or Ge), this method was 0.09 eV off on average, or 7% of the gap (34% at worst), where guessing mid-gap is 31% off. That passed our mark. It gave no value for 2 more. For impurities of all sorts it missed our pass mark in Ge, since it lacked over a fifth of the levels and it often mistook the change from one guest to another: 29 levels were 24% of the gap off on average, and mostly too high. The tests of the method as it's run here weren't blind: the calculation, and our rules for which values count, were refined after results on those cases had been seen, though nothing was fitted to them. Formation energies were checked only for 8 interstitial 3d metals in Si, and were 0.43 eV (16%) from measured ones on average, and mostly too low.", "formation_energies": "They are VASP's, all lowered by 0.01 eV, which is our DFT code's difference from it on single points at a charge of 0, each with its own elements. That is because VASP's PAW files here are lighter."}, "values": {"host_band_gap_in_HSE06_eV": 0.61, "stable_charges": [0], "transition_levels": [], "formation_energy_with_fermi_level_at_valence_band_top_eV": {"0": 0.23}, "formation_energy_with_fermi_level_in_mid_gap_eV": 0.23, "growth_for_these_energies": {"favours_the_defect": "most", "chemical_potentials_from_elements_at_0_K_eV": {"S": 0.0, "Te": 0.0}, "in_equilibrium_with": ["elemental S"]}}, "bader_charges": {"method": "Bader's partition of r²SCAN+rVV10's density in our DFT code, on VASP's structures and spins, in units of e. They are usually much smaller than formal charges.", "by_the_cell's_charge": {"0": {"guest": -0.56, "atom_that_it_replaces": 0.02, "nearest_neighbours": [{"element": "Te", "count": 2, "mean_charge": 0.25, "in_the_perfect_crystal": -0.01}]}}}, "second_code": {"method": "Our DFT code repeated the stable states in r²SCAN+rVV10 as single points on VASP's structures and spins, with its own PAW files and its own energies of the elements. It then searched each for a lower electronic state, with the spin free and the atoms held. The structures, the band edges, any change in a larger supercell and any hydrogen-like estimate are taken from the first calculation, so those aren't checked.", "formation_energy_from_the_elements_in_mid_gap": {"VASP_eV": 0.24, "dft_eV": 0.23, "difference_as_percent": -4.1}, "search_by_charge": {"0": "It found no state more than 0.05 eV lower."}}}, "HSE06": {"method": {"name": "HSE06 supercell at one k-point, with the atoms relaxed from where r²SCAN+rVV10 left them after a search in PBEsol, and corrected for its size, with r²SCAN+rVV10's changes of energy in a larger supercell of 117 atoms at four k-points", "program": "Our DFT code, after the semilocal runs in VASP 6.6.1, with our own scripts for the search, the relaxations and the size correction", "known_error": "As it's run here, against 18 measured levels of s and p elements on a site (13 in Si or Ge), this method was 0.08 eV off on average, or 9% of the gap (36% at worst), and mostly too high, where guessing mid-gap is 32% off. That passed our mark. For impurities of all sorts it missed our pass mark in Ge, since it lacked over a fifth of the levels and it often mistook the change from one guest to another: 30 levels were 24% of the gap off on average, and mostly too high. The tests of the method as it's run here weren't blind: the calculation, and our rules for which values count, were refined after results on those cases had been seen, though nothing was fitted to them."}, "values": {"host_band_gap_eV": 0.61, "stable_charges": [0], "transition_levels": []}}, "DD-RSH-CAM": {"method": {"name": "DD-RSH-CAM supercell at one k-point, with the atoms relaxed from where r²SCAN+rVV10 left them after a search in PBEsol, and corrected for its size, with r²SCAN+rVV10's changes of energy in a larger supercell of 117 atoms at four k-points", "program": "Our DFT code, after the semilocal runs in VASP 6.6.1, with our own scripts for the search, the relaxations and the size correction", "known_error": "As it's run here, against 16 measured levels of s and p elements on a site (13 in Si or Ge), this method was 0.10 eV off on average, or 10% of the gap (42% at worst), and mostly too high, where guessing mid-gap is 31% off. That passed our mark. It gave no value for 2 more. For impurities of all sorts it missed our pass mark in Ge, since it lacked over a fifth of the levels and it often mistook the change from one guest to another: 30 levels were 23% of the gap off on average, and mostly too high. The tests of the method as it's run here weren't blind: the calculation, and our rules for which values count, were refined after results on those cases had been seen, though nothing was fitted to them."}, "values": {"host_band_gap_eV": 0.41, "stable_charges": [0], "transition_levels": []}}}, "formation_energy_from_the_elements_in_mid_gap": {"about": "The guest comes from its element at 0 K, and any atom that it replaces returns to its own, so no compound limits their chemical potentials. The Fermi level is in the middle of HSE06's gap, and each method has its own lowest charge there. The elements have r²SCAN's structures and magnetic orders in each method, but for weak moments and moves worth under 0.05 eV, and any change that r²SCAN found in a larger supercell is added in each. Unless it's noted otherwise, the r²SCAN and rev-vdW-DF2 values are VASP's, shifted by our DFT code's difference from it on single points in r²SCAN. The HSE06 value comes from the same code and supercells as its levels, with no dispersion forces. The rev-vdW-DF2 value comes from single points in VASP on r²SCAN's structures and spins, at each charge within 0.5 eV of the lowest in r²SCAN. HSE06's and rev-vdW-DF2's formation energies haven't been checked against measurements.", "r²SCAN+rVV10": {"program": "VASP, shifted towards our DFT code", "charge": 0, "energy_eV": 0.23}, "HSE06": {"program": "our DFT code", "charge": 0, "energy_eV": 0.29, "by_charge_with_fermi_level_at_valence_band_top_eV": {"0": 0.29}}, "rev-vdW-DF2": {"program": "VASP, shifted towards our DFT code", "charge": 0, "energy_eV": 0.2}, "agreement": {"on_the_sign": "they agree", "spread_eV": 0.09, "spread_as_percent_of_the_mean_size": 37}}, "explaining_quantities": {"about": "These are for the first supercell, and the charges that came out stable, except those whose energy is only an estimate. Each functional relaxes from the last one's structure, and stops once it's predicted to gain under 8 meV more (16 in r²SCAN, after its first step), so distances may be a few hundredths of an Å off its own minimum, or still the last one's. One k-point can split bonds that should be equal, by as much as 6% for a soft centre in a narrow gap, and so a splitting of that size doesn't show a real distortion. A guest's move off its site may be false too. Orbitals are Kohn–Sham ones at the supercell's one k-point, which misses the band edges, and count from that functional's own valence-band top with no correction for the cell's charge, so they aren't transition levels. The nearest atoms needn't all be bonded.", "host_band_edges_on_r²SCAN+rVV10's_structure_with_the_mean_potentials_aligned": {"r²SCAN+rVV10": {"valence_band_top_eV": 0.0, "conduction_band_bottom_eV": 0.29}, "HSE06": {"valence_band_top_eV": -0.22, "conduction_band_bottom_eV": 0.39}}, "host_static_permittivity_in_r²SCAN_principal_values": [36.9, 36.9, 52.2], "r²SCAN+rVV10": {"moments_and_shares": "within VASP's atomic spheres", "nearest_atoms_of_the_replaced_atom_Å": {"Te": [2.82, 2.87, 3.46, 3.48, 3.5, 3.5]}, "by_charge": {"0": {"nearest_atoms_Å": {"Te": [2.46, 2.51, 3.58, 3.61, 3.78, 3.8]}, "guest_off_its_site_Å": 0.42, "largest_move_of_a_host_atom_Å": 0.16, "the_cell's_moment_μB": 0, "highest_filled_orbital": {"eV": -0.32, "percent_on_the_guest": 1}, "lowest_empty_orbital": {"eV": 0.68, "percent_on_the_guest": 3}}}}, "HSE06": {"moments_and_shares": "Hirshfeld's and Voronoi's, in our DFT code", "nearest_atoms_of_the_replaced_atom_Å": {"Te": [2.79, 2.83]}, "by_charge": {"0": {"nearest_atoms_Å": {"Te": [2.45, 2.48]}, "guest_off_its_site_Å": 0.4, "largest_move_of_a_host_atom_Å": 0.15, "the_cell's_moment_μB": 0, "highest_filled_orbital": {"eV": -0.34, "percent_on_the_guest": 1}, "lowest_empty_orbital": {"eV": 1.15, "percent_on_the_guest": 4}}}}, "DD-RSH-CAM": {"moments_and_shares": "Hirshfeld's and Voronoi's, in our DFT code", "nearest_atoms_of_the_replaced_atom_Å": {"Te": [2.81, 2.86, 3.47, 3.49, 3.51, 3.51]}, "by_charge": {"0": {"nearest_atoms_Å": {"Te": [2.45, 2.49, 3.6, 3.64, 3.83, 3.86]}, "guest_off_its_site_Å": 0.42, "largest_move_of_a_host_atom_Å": 0.16, "the_cell's_moment_μB": 0, "highest_filled_orbital": {"eV": -0.34, "percent_on_the_guest": 1}, "lowest_empty_orbital": {"eV": 0.86, "percent_on_the_guest": 3}}}}}, "structure": {"host": {"relaxed_in": "r²SCAN+rVV10", "relaxed_by": "our DFT code", "cell": {"a": 4.472, "c": 5.946}, "sites": [["Te", "3a", 0.2642, 0, "1/3"]], "starting_structure": "a measured one from the Crystallography Open Database"}, "defect_in_r²SCAN+rVV10": {"supercell_vectors_Å": [[-13.417, 0.0, 0.0], [-6.708, -11.619, 0.0], [-6.708, 3.873, 11.891]], "the_16_nearest_atoms_from_the_guest_by_charge_Å": {"0": [["Te", -1.36, 0.96, 1.81], ["Te", -1.37, -1.01, -1.84], ["Te", 0.89, 2.85, -1.98], ["Te", 0.91, -2.89, 1.96], ["Te", 3.07, -1.06, -1.94], ["Te", 3.12, 1.01, 1.92], ["Te", -4.08, -0.02, -0.01], ["Te", -1.8, 3.87, -0.02], ["Te", -1.8, -3.88, 0.02], ["Te", -1.41, -1.1, 3.93], ["Te", -1.38, 1.06, -3.96], ["Te", 2.67, 3.89, -0.01], ["Te", 2.66, -3.9, 0.01], ["Te", 4.9, -0.01, 0.0], ["Te", 0.87, 2.8, 3.94], ["Te", -3.6, 2.79, -1.99]]}}}, "notes": {"on all the methods": ["Charges from +2 to −2 were calculated, in a supercell of 54 atoms whose images lie 13.4 Å apart. There, at one mean-value k-point, away from Γ, VASP relaxed 53 defect structures with PBEsol, and then, with r²SCAN+rVV10, the best at each charge that the defect held. A relaxation stops, often at its first step in the second functional, once it is predicted to gain under 4 meV more in the first or 8 meV in the second (16 after its first step), and that gain is counted. One that runs out of steps may have up to 50 meV left. The size correction (after Kumagai and Oba) uses a static permittivity of 37 to 52 by axis. Across a direct gap of only 0.37 eV that permittivity may be too large, and so the correction too small. It may also be unconverged. Of the structures in PBEsol, 28 began from random distortions, at charges of 0, −1 and −2, and ten of these came to no usable end. Where PBEsol left other forms near the best there, the lowest few were relaxed in r²SCAN+rVV10 too. Last, four in PBEsol began from the best structure of a nearby charge. That stage found no clearly lower state that is counted.", "Only the nearest neighbours are listed, so longer bonds may be left out.", "Every value leaves out spin–orbit coupling, which in r²SCAN+rVV10 narrows the host's gap by 0.18 eV (56%).", "The host was relaxed with its symmetry kept. On a coarser k-mesh that both codes took, VASP's gap with the supercell's PAW files differs from our DFT code's in HSE06 by −0.056 eV (−9.1%), and in DD-RSH-CAM by −0.037 eV (−9.0%). The conduction-band bottom is set by our DFT code's gap, so depths below it from VASP's cells would change by as much against VASP's own.", "DD-RSH-CAM's share of exact exchange comes from the electronic permittivity in r²SCAN, and wasn't made self-consistent. Fitted to the screening in the random-phase approximation on r²SCAN's bands, its inverse range is 1.17 Å⁻¹.", "Spin–orbit coupling closes the host's gap in r²SCAN, or nearly does, and may invert its bands, so that gap's change may understate how far the edges move.", "The search can still miss a lower structure. In 91 settled defects of a random sample, twelve further random starting structures at each charge that they held lowered the least energy at some Fermi level by over 0.1 eV in 11, in r²SCAN's first supercell. The median of those falls was 0.4 eV (17% of the gap), and the largest 1.9 eV. Counting unstable charges too, 27 of 424 states fell by over 0.1 eV. This record's values include no such further random structures.", "To scale any error here, 0.1 eV is 16% of this crystal's gap in HSE06. The tests and other runs of ours that the methods' notes cite mostly used earlier builds of the programs."], "on r²SCAN+rVV10": ["Aligned by the mean electrostatic potential, HSE06's valence-band top lies 0.22 eV below r²SCAN+rVV10's, and its conduction-band bottom 0.10 eV above r²SCAN+rVV10's, whose gap is 0.29 eV with the supercell's settings. Unless it is said below, a deep level stays put while those edges move, so its depth changes by that edge's shift.", "With r²SCAN+rVV10, VASP also relaxed the states that are stable or nearly so in a larger supercell, of 117 atoms whose images lie 17.2 Å apart, and corrected them likewise. That changed their energies by −0.07 eV at 0. In that cell they and the perfect crystal were last relaxed with four k-points in place of one, which by itself changed their energies by up to 0.01 eV. The results include those changes, while the structures are the first cell's. Any other charge takes the change of the nearest one that was repeated. Counting from the valence-band top, the first cell alone gave no level in the gap.", "The defect is neutral at every Fermi level, with no level in the gap. No negative state was found to be stable in the gap (though the crossing (0/−1) lies only 0.33 eV inside the conduction band).", "At a charge of 0, it has 2 Te at 2.46 to 2.51 Å, where Te had 2 Te at 2.85 Å, and lies 0.4 Å off the site.", "At a charge of −2 it or the atoms near it can rearrange, but the best such structure that was found misses being stable by 0.47 eV where it comes nearest: it has 1 Te at 2.34 Å, where Te had 2 Te at 2.85 Å (of which 1 Te is now 3.36 Å away), and lies 0.4 Å off the site.", "At a charge of −1, where it isn't stable, the last carriers may be the band's own, which only so small a cell holds near the defect.", "The chemical potentials rest on energies at 0 K in r²SCAN+rVV10, by our DFT code, of the elements, the host and any competing phases, each relaxed within its symmetry and searched for lower magnetic states in small cells. Those phases were picked from lists of known and predicted crystals by earlier calculations and learned potentials' estimates, so one may have been missed. Unmeasured cells that seem to be only the host with a little of the guest weren't counted."], "on HSE06": ["Our DFT code then relaxed the perfect cell and three of the defect's structures in HSE06, on the same lattice but without dispersion forces. The perfect cell's atoms moved by up to 0.03 Å, which gained 0.22 eV, and the defect's structures were given the same moves beforehand. The valence-band top and the gap of 0.61 eV are HSE06's by our DFT code for the crystal's own cell, whose atoms were relaxed likewise, but on a k-mesh and with its symmetry kept. That hardly changed the gap.", "At each structure's end our DFT code searched for a lower electronic state, with the net spin free. The atoms were held in that search, so it can miss a state that is lower only once they have moved. For the states that count it found none more than 0.03 eV lower.", "With r²SCAN+rVV10, VASP also relaxed the states that are stable or nearly so in a larger supercell, of 117 atoms whose images lie 17.2 Å apart, and corrected them likewise. That changed their energies by −0.07 eV at 0. In that cell they and the perfect crystal were last relaxed with four k-points in place of one, which by itself changed their energies by up to 0.01 eV. HSE06 wasn't run in that cell, and its energies at those charges are given the same changes. Any other charge takes the change of the nearest one that was repeated.", "The defect is neutral at every Fermi level, with no level found in the gap. No positive state was found to be stable in the gap. No negative state was found to be stable in the gap (though the crossing (0/−1) lies only 0.42 eV inside the conduction band).", "Counting from the valence-band top, the study from r²SCAN+rVV10's energies, in the same gap, has no level in the gap.", "At a charge of 0, it has 2 Te at 2.45 to 2.48 Å, where Te had 2 Te at 2.81 Å, and lies 0.4 Å off the site.", "At a charge of −2 it can rearrange, but the best such structure that was found misses being stable by 0.55 eV where it comes nearest: it has 1 Te at 2.33 Å, where Te had 2 Te at 2.81 Å (of which 1 Te is now 3.45 Å away), and lies 0.5 Å off the site.", "The defect's own relaxation in HSE06 gained 0.02 eV at 0, 0.04 eV at −1 and 0.09 eV at −2."], "on DD-RSH-CAM": ["Our DFT code then relaxed the perfect cell and three of the defect's structures in DD-RSH-CAM, on the same lattice but without dispersion forces. The perfect cell's atoms moved by up to 0.01 Å, which gained 0.02 eV, and the defect's structures were given the same moves beforehand. The valence-band top and the gap of 0.41 eV are DD-RSH-CAM's by our DFT code for the crystal's own cell, whose atoms were relaxed likewise, but on a k-mesh and with its symmetry kept. That hardly changed the gap. DD-RSH-CAM's share of exact exchange falls from 100% at short range to 3% at long range, which is the inverse of the crystal's electronic permittivity, and is half way between at 0.4 Å.", "At each structure's end our DFT code searched for a lower electronic state, with the net spin free. The atoms were held in that search, so it can miss a state that is lower only once they have moved. For the states that count it found none more than 0.03 eV lower.", "With r²SCAN+rVV10, VASP also relaxed the states that are stable or nearly so in a larger supercell, of 117 atoms whose images lie 17.2 Å apart, and corrected them likewise. That changed their energies by −0.07 eV at 0. In that cell they and the perfect crystal were last relaxed with four k-points in place of one, which by itself changed their energies by up to 0.01 eV. DD-RSH-CAM wasn't run in that cell, and its energies at those charges are given the same changes. Any other charge takes the change of the nearest one that was repeated.", "The defect is neutral at every Fermi level, with no level found in the gap. No positive state was found to be stable in the gap. No negative state was found to be stable in the gap (though the crossing (0/−1) lies only 0.35 eV inside the conduction band).", "Counting from the valence-band top, the study from r²SCAN+rVV10's energies, in HSE06's gap of 0.6 eV, has no level in the gap.", "At a charge of 0, it has 2 Te at 2.45 to 2.49 Å, where Te had 2 Te at 2.84 Å, and lies 0.4 Å off the site.", "At a charge of −2 it can rearrange, but the best such structure that was found misses being stable by 0.53 eV where it comes nearest: it has 1 Te at 2.33 Å, where Te had 2 Te at 2.84 Å (of which 1 Te is now 3.41 Å away), and lies 0.5 Å off the site.", "The defect's own relaxation in DD-RSH-CAM gained 0.01 eV at 0, 0.02 eV at −1 and 0.03 eV at −2."]}, "run_times": ["HSE06 single point, with a search for lower states, in our DFT code (54 atoms): 252 s on 8 vCPUs (AMD EPYC).", "HSE06 relaxation, with a search for lower states, in our DFT code, 4 runs (54 atoms): 160 to 2,757 s each on 8 vCPUs (AMD EPYC, Intel Xeon).", "HSE06 band edges of the host in our DFT code (3 atoms): 9 s on 16 vCPUs (AMD EPYC).", "HSE06 relaxation of the host's own cell in our DFT code (3 atoms): 12 s on 8 vCPUs (AMD EPYC).", "HSE06 band edges of the host in our DFT code (3 atoms): 63 s on 8 vCPUs (Intel Xeon).", "DD-RSH-CAM single point, with a search for lower states, in our DFT code (54 atoms): 243 s on 8 vCPUs (AMD EPYC).", "DD-RSH-CAM relaxation, with a search for lower states, in our DFT code, 4 runs (54 atoms): 185 to 2,016 s each on 8 vCPUs (AMD EPYC, Intel Xeon).", "DD-RSH-CAM band edges of the host in our DFT code (3 atoms): 8 s on 16 vCPUs (AMD EPYC).", "DD-RSH-CAM relaxation of the host's own cell in our DFT code (3 atoms): 31 s on 8 vCPUs (Intel Xeon).", "DD-RSH-CAM band edges of the host in our DFT code (3 atoms): 37 s on 8 vCPUs (AMD EPYC).", "HSE06 single point of a reference in our DFT code, 2 runs (3 to 32 atoms): 22 to 44 s each on 8 vCPUs (AMD EPYC).", "r²SCAN+rVV10 single point, with a search for lower states, in our DFT code, 2 runs (54 atoms): 76 to 97 s each on 8 vCPUs (AMD EPYC, Intel Xeon).", "r²SCAN+rVV10 single point of a reference in our DFT code, 2 runs (3 to 32 atoms): 5 s each on 8 vCPUs (AMD EPYC)."]}